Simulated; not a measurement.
{"material": "amorphous SiO₂/largely crystalline HfO₂ with an oxide layer of 75% Gd and 25% B", "family": "dipole layers between amorphous silica and largely crystalline hafnia", "design": {"dopant": "B", "codopant": "Gd", "share": 75}, "added_cations_1e14_per_cm2": {"B": 1.81, "Gd": 5.44}, "method": "Learned potentials made this structure. NEP89 quenched the two films, and PET-MAD relaxed them, and then, with every mass set to 25 u, melted the middle of the stack at 5000 K, held it at 3200 K for 4.5 ps, cooled it to 1400 K in 9 ps and then to 100 K, and relaxed it. r²SCAN in VASP at 420 eV (PAW, Γ point, dipole correction) then relaxed it for up to 12 steps, towards 0.12 eV/Å. Atoms tagged 0 stayed where the potentials put them, and those tagged 2 moved as one body. A threshold shift is the vacuum step of a blank, which is the same stack with a layer of HfO₂, less this stack's. The learned potential is poor for open 4f shells, so it melted Y in place of Gd, and only the DFT relaxation tells the two apart. There Gd is trivalent, with its 4f electrons held in the core, so their levels are left out of the gap. Our DFT code has no PAW file of Eu, Gd or Yb with 4f in the core, so VASP calculated these cells. The undoped ones are our DFT code's.", "check_against_measurements": "This method missed its check: for six elements, differences between mean shifts were 0.32 V off, where 0.25 was allowed and predicting no change gives 0.44. That supports a large change's direction, and not its size. The other quantities are unchecked. No measured shift was compared for B. Measured with Gd alone, in other stacks: about −0.35 V from a cap of unknown dose, though +0.11 V without the gate's silicon overlayer (Caraveo-Frescas et al., Applied Physics Letters, 2012).", "limits": "There is no silicon channel, gate metal or fixed charge, and the layer was put at the interface by hand. The potentials have no explicit long-range electrostatics. PET-MAD's energies favour large dipoles more than r²SCAN's do, so it probably exaggerates differences between layers. The slab's free faces can set its gap. The melt's height is fixed by an assumed volume for each oxide, which the added thickness mostly repeats.", "note": "This is one small glass. Its step scatters from glass to glass by 0.6 to 1.2 V, depending on the layer, so only the mean of many is a prediction. A state's shares are of its weight inside VASP's PAW spheres, and another division would give other shares.", "zero_of_the_shifts": "The blank only adds HfO₂ to HfO₂, which should shift nothing, yet its vacuum step lies 0.26 ± 0.05 V from that of the stack with no layer, for an unknown cause. So the zero of these shifts is unsure by about that much, and those from the blank were mostly more negative than the measured ones.", "threshold_shift_of_all_cells_V": {"mean": -0.361, "standard_error": 0.087, "cells": 128, "mean_from_the_stack_with_no_layer": -0.096}, "r2SCAN": {"vacuum_step_hafnia_less_silica_eV": -2.84, "slab_gap_eV": 3.446, "highest_filled_state_shares": {"O": 0.97, "Si": 0.0, "Hf": 0.0, "Gd": 0.02, "B": 0.0}, "lowest_empty_state_shares": {"O": 0.14, "Si": 0.0, "Hf": 0.86, "Gd": 0.0, "B": 0.0}, "threshold_shift_V": 1.32, "largest_force_left_eV_per_angstrom": 0.088, "dopants": {"B": {"effective_coordination_number": 2.99, "oxygen_bond_angstrom": 1.369, "share_of_its_oxygens_on_Si": 0.33, "share_of_its_oxygens_on_Hf": 0.17}, "Gd": {"effective_coordination_number": 5.23, "oxygen_bond_angstrom": 2.265, "share_of_its_oxygens_on_Si": 0.32, "share_of_its_oxygens_on_Hf": 0.55}}, "Si_O_Si_bridges": 43, "oxygens_on_one_Si": 10, "O_O_bonds": 0}, "structure_from_the_learned_potentials": {"cell_angstrom": [10.5, 10.5, 29.0], "elements": "O Si O Si O O O Si O O Si Si O O Si Si O Si O Si O O O O O O Si O O Si Si O Si O O O O O O O O O Si O Si Si Si Si O O O O O O O O Si Si O O O O Si Si O O Si O O O O Si O O Hf O Hf O O O O O O O Hf Hf O Hf O O O O O O O O O O O Hf O Hf O O O Hf Hf O Hf O Hf O O O O Hf O O O O O Hf Hf Hf O Hf O Hf O O O O O Hf Hf O Hf Hf Hf O Hf O Hf O O O O O Gd Gd Gd O Gd O O Gd B B O O O O Gd O", "tags": "10011010111001110001011000111001110010000001100101111000100010110011111012112111111111122212211122222221211122212221212122211111222121122221112211111111111111111111", "positions_angstrom": [[7.598, 10.372, 10.345], [8.084, 5.656, 6.522], [2.458, 1.23, 7.719], [1.354, 2.987, 13.333], [4.222, 6.377, 9.882], [4.621, 7.228, 5.427], [2.35, 2.926, 9.822], [8.967, 0.831, 7.107], [3.704, 8.165, 11.709], [6.021, 8.257, 10.443], [2.422, 1.615, 10.815], [7.81, 8.662, 6.724], [7.625, 8.585, 8.357], [8.836, 7.0, 10.675], [4.92, 7.268, 11.07], [6.716, 9.319, 9.493], [8.011, 5.58, 8.151], [2.859, 3.557, 5.69], [8.404, 7.239, 6.196], [0.481, 8.293, 14.205], [5.014, 1.647, 7.165], [10.051, 7.751, 12.972], [0.145, 3.7, 12.503], [6.356, 9.006, 6.092], [0.539, 3.223, 7.887], [4.599, 8.04, 7.891], [5.236, 2.103, 11.08], [9.201, 4.487, 10.321], [1.821, 8.887, 13.505], [5.016, 5.669, 5.842], [3.93, 6.607, 8.317], [9.934, 9.418, 10.834], [1.204, 7.396, 9.174], [8.401, 7.32, 15.989], [9.648, 1.973, 6.158], [4.716, 5.544, 7.419], [1.268, 0.664, 10.24], [10.43, 6.488, 8.875], [6.643, 5.344, 5.758], [5.637, 10.237, 8.681], [2.336, 6.854, 8.075], [2.965, 3.714, 7.301], [6.07, 1.26, 8.312], [4.764, 3.422, 11.82], [3.313, 8.306, 13.255], [10.417, 3.417, 6.368], [4.815, 8.59, 6.362], [10.078, 7.866, 11.349], [9.85, 0.458, 8.401], [8.102, 4.088, 12.748], [8.466, 0.082, 12.933], [2.016, 1.911, 12.334], [5.536, 6.365, 12.21], [3.967, 4.629, 5.095], [7.546, 1.38, 7.665], [0.984, 8.976, 8.966], [7.848, 0.801, 11.664], [3.644, 0.997, 6.576], [3.87, 9.921, 6.146], [9.304, 4.615, 6.138], [3.947, 1.089, 10.833], [1.226, 3.705, 5.386], [9.045, 5.875, 9.466], [9.219, 3.579, 11.671], [8.76, 9.914, 6.319], [3.258, 1.998, 5.33], [0.173, 10.194, 9.592], [4.312, 9.43, 13.887], [5.918, 2.256, 9.584], [2.615, 3.836, 13.963], [0.867, 2.122, 14.647], [2.073, 2.758, 8.253], [3.027, 4.585, 18.984], [3.131, 9.164, 22.084], [8.479, 3.935, 18.504], [4.879, 7.807, 20.133], [1.379, 8.05, 22.369], [3.751, 10.075, 19.203], [1.435, 7.313, 20.221], [3.344, 6.882, 14.052], [8.4, 5.363, 19.917], [8.029, 0.276, 16.207], [4.884, 2.264, 20.006], [4.732, 3.075, 16.794], [4.794, 8.831, 18.157], [3.286, 6.445, 19.805], [4.499, 0.767, 15.372], [10.13, 0.137, 23.472], [8.378, 4.235, 23.898], [4.877, 4.234, 23.905], [3.337, 7.202, 17.894], [8.381, 1.429, 23.847], [1.381, 9.489, 23.896], [5.044, 5.291, 20.098], [6.371, 1.4, 12.026], [10.468, 5.246, 18.522], [10.128, 9.164, 22.083], [8.378, 9.486, 23.898], [4.878, 6.677, 23.848], [3.13, 5.384, 23.474], [10.126, 1.387, 21.887], [3.131, 0.134, 23.475], [1.376, 6.678, 23.841], [8.367, 2.568, 20.267], [1.375, 1.43, 23.844], [10.11, 1.291, 19.8], [1.334, 3.721, 18.294], [1.31, 2.727, 20.229], [6.629, 0.135, 23.474], [3.132, 3.915, 22.083], [8.377, 2.799, 22.372], [6.587, 4.972, 18.183], [6.625, 3.916, 22.085], [3.131, 1.388, 21.892], [4.88, 9.485, 23.901], [4.97, 3.766, 18.627], [6.624, 6.638, 21.892], [6.939, 2.49, 18.18], [6.626, 9.166, 22.082], [6.227, 10.299, 18.289], [10.129, 6.637, 21.888], [8.378, 8.05, 22.372], [6.628, 5.384, 23.476], [10.001, 6.792, 19.806], [4.631, 5.593, 15.825], [9.984, 6.37, 16.595], [1.793, 4.737, 16.567], [2.796, 1.124, 19.722], [1.382, 4.236, 23.898], [3.13, 6.638, 21.89], [4.882, 1.428, 23.85], [8.305, 7.866, 20.243], [8.38, 6.676, 23.842], [2.914, 6.372, 16.021], [6.661, 6.496, 19.746], [10.13, 3.913, 22.083], [4.879, 8.047, 22.373], [1.381, 2.799, 22.37], [10.13, 5.384, 23.471], [8.721, 4.762, 16.651], [6.841, 1.132, 19.674], [6.539, 4.336, 14.505], [4.878, 2.797, 22.375], [6.628, 1.39, 21.89], [8.877, 2.046, 11.256], [4.331, 9.026, 16.209], [0.884, 7.01, 15.239], [9.994, 7.766, 18.031], [2.955, 2.375, 15.717], [8.214, 9.131, 17.538], [6.456, 1.72, 16.043], [8.58, 0.097, 19.354], [6.766, 5.869, 16.137], [10.346, 9.378, 15.171], [6.497, 7.6, 17.982], [4.635, 4.88, 13.356], [4.379, 9.904, 15.154], [7.574, 3.624, 13.921], [1.068, 7.309, 10.835], [10.056, 2.586, 18.198], [1.131, 0.088, 19.764], [7.968, 2.501, 14.589], [9.478, 0.768, 14.619], [2.425, 2.037, 17.882]]}, "structure_after_r2SCAN": {"cell_angstrom": [10.5, 10.5, 29.0], "elements": "O Si O Si O O O Si O O Si Si O O Si Si O Si O Si O O O O O O Si O O Si Si O Si O O O O O O O O O Si O Si Si Si Si O O O O O O O O Si Si O O O O Si Si O O Si O O O O Si O O Hf O Hf O O O O O O O Hf Hf O Hf O O O O O O O O O O O Hf O Hf O O O Hf Hf O Hf O Hf O O O O Hf O O O O O Hf Hf Hf O Hf O Hf O O O O O Hf Hf O Hf Hf Hf O Hf O Hf O O O O O Gd Gd Gd O Gd O O Gd B B O O O O Gd O", "tags": "10011010111001110001011000111001110010000001100101111000100010110011111012112111111111122212211122222221211122212221212122211111222121122221112211111111111111111111", "positions_angstrom": [[7.561, 10.404, 10.32], [8.084, 5.656, 6.522], [2.458, 1.23, 7.719], [1.139, 3.123, 13.299], [4.236, 6.364, 9.88], [4.621, 7.228, 5.427], [2.327, 2.935, 9.827], [8.967, 0.831, 7.107], [3.545, 8.22, 11.538], [5.996, 8.281, 10.45], [2.339, 1.652, 10.847], [7.81, 8.662, 6.724], [7.625, 8.585, 8.357], [8.773, 6.988, 10.636], [4.848, 7.339, 11.047], [6.707, 9.317, 9.482], [8.011, 5.58, 8.151], [2.859, 3.557, 5.69], [8.404, 7.239, 6.196], [0.303, 8.419, 14.113], [5.014, 1.647, 7.165], [9.882, 7.815, 12.919], [-0.059, 3.834, 12.483], [6.356, 9.006, 6.092], [0.539, 3.223, 7.887], [4.599, 8.04, 7.891], [5.147, 2.076, 11.076], [9.15, 4.473, 10.239], [1.635, 9.033, 13.383], [5.016, 5.669, 5.842], [3.93, 6.607, 8.317], [9.866, 9.422, 10.781], [1.2, 7.397, 9.176], [8.225, 7.372, 15.766], [9.648, 1.973, 6.158], [4.716, 5.544, 7.419], [1.201, 0.68, 10.295], [10.43, 6.488, 8.875], [6.643, 5.344, 5.758], [5.637, 10.237, 8.681], [2.336, 6.854, 8.075], [2.965, 3.714, 7.301], [6.07, 1.26, 8.312], [4.661, 3.406, 11.798], [3.095, 8.378, 13.069], [10.417, 3.417, 6.368], [4.815, 8.59, 6.362], [9.992, 7.879, 11.3], [9.85, 0.458, 8.401], [7.866, 4.248, 12.583], [8.346, 0.017, 12.896], [1.893, 2.061, 12.34], [5.385, 6.503, 12.282], [3.967, 4.629, 5.095], [7.546, 1.38, 7.665], [0.984, 8.976, 8.966], [7.749, 0.799, 11.657], [3.644, 0.997, 6.576], [3.87, 9.921, 6.146], [9.304, 4.615, 6.138], [3.843, 1.072, 10.902], [1.226, 3.705, 5.386], [9.029, 5.884, 9.428], [9.05, 3.647, 11.614], [8.76, 9.914, 6.319], [3.258, 1.998, 5.33], [0.159, 10.195, 9.579], [4.168, 9.452, 13.676], [5.853, 2.233, 9.601], [2.357, 3.978, 13.989], [0.631, 2.232, 14.583], [2.073, 2.758, 8.253], [2.675, 4.65, 18.728], [2.772, 9.222, 21.844], [8.14, 4.005, 18.33], [4.509, 7.883, 19.91], [1.02, 8.108, 22.13], [3.36, 10.189, 18.823], [1.082, 7.365, 20.011], [3.051, 6.962, 13.88], [8.01, 5.436, 19.737], [7.729, 0.405, 16.095], [4.53, 2.35, 19.791], [4.389, 3.138, 16.584], [4.475, 8.874, 17.961], [2.919, 6.502, 19.566], [4.398, 0.748, 15.196], [9.77, 0.195, 23.232], [8.019, 4.292, 23.659], [4.518, 4.292, 23.666], [3.008, 7.272, 17.689], [8.022, 1.486, 23.608], [1.022, 9.546, 23.656], [4.68, 5.37, 19.855], [6.264, 1.374, 12.041], [10.084, 5.222, 18.452], [9.769, 9.222, 21.843], [8.019, 9.544, 23.658], [4.52, 6.735, 23.609], [2.771, 5.442, 23.235], [9.767, 1.445, 21.648], [2.772, 0.191, 23.235], [1.017, 6.736, 23.601], [8.041, 2.652, 20.054], [1.016, 1.488, 23.605], [9.776, 1.374, 19.575], [0.972, 3.782, 18.054], [0.966, 2.813, 20.003], [6.27, 0.193, 23.235], [2.772, 3.972, 21.844], [8.018, 2.857, 22.133], [6.263, 5.024, 17.977], [6.266, 3.973, 21.845], [2.772, 1.445, 21.653], [4.52, 9.543, 23.662], [4.63, 3.847, 18.398], [6.265, 6.696, 21.653], [6.596, 2.557, 17.982], [6.268, 9.224, 21.843], [5.914, 10.279, 18.218], [9.77, 6.694, 21.648], [8.019, 8.108, 22.132], [6.268, 5.441, 23.237], [9.646, 6.832, 19.598], [4.331, 5.654, 15.681], [9.774, 6.366, 16.418], [1.25, 5.012, 16.452], [2.454, 1.2, 19.494], [1.023, 4.294, 23.658], [2.771, 6.695, 21.651], [4.523, 1.486, 23.611], [7.951, 7.928, 20.015], [8.021, 6.733, 23.602], [2.607, 6.434, 15.823], [6.31, 6.553, 19.519], [9.771, 3.97, 21.843], [4.52, 8.105, 22.134], [1.022, 2.856, 22.131], [9.771, 5.442, 23.232], [8.428, 4.82, 16.49], [6.51, 1.198, 19.45], [6.277, 4.265, 14.393], [4.519, 2.855, 22.135], [6.268, 1.447, 21.651], [8.747, 2.084, 11.314], [4.147, 9.01, 15.992], [0.675, 7.132, 15.114], [9.721, 7.755, 17.841], [2.729, 2.183, 15.534], [7.933, 9.171, 17.358], [6.243, 1.948, 15.756], [8.256, 0.191, 19.171], [6.513, 5.993, 15.912], [10.215, 9.484, 15.135], [6.182, 7.63, 17.758], [4.372, 4.931, 13.258], [4.255, 9.893, 14.947], [7.373, 3.704, 13.732], [1.0, 7.311, 10.848], [9.713, 2.635, 17.967], [0.798, 0.183, 19.575], [7.879, 2.605, 14.345], [9.29, 0.848, 14.57], [2.072, 2.107, 17.671]]}, "run_times": ["melt and quench of 2 cells with the learned potential PET-MAD, 64 runs (164 atoms): 2,567 to 9,556 s each on 4 vCPUs (AMD EPYC, Intel Xeon).", "r²SCAN relaxation in VASP, 128 runs (164 atoms): 756 to 5,720 s each on 16 vCPUs (AMD EPYC, Intel Xeon).", "HSE06 single point in VASP, 4 runs (164 atoms): 1,456 to 2,248 s each on 16 vCPUs (AMD EPYC, Intel Xeon)."]}